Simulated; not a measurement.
{"formula": "DySnGe", "space_group": "Cmcm", "property": "Bader charges", "method": {"name": "r²SCAN, with Bader's analysis of the density", "program": "our DFT code", "known_error": "In our tests on ten compounds of lanthanides with 4f in the core, our DFT code's charge on the lanthanide was 0.03 to 0.08 e higher than VASP's, and no other element's differed by more."}, "notes": ["A Bader charge is not an oxidation state: in a salt it's usually smaller, and in an alloy it also counts how the atoms share the space.", "Our own script averages the atoms' charges, and gives any maximum of the density on a bond between two like atoms of a non-metal or metalloid to those atoms.", "Electrons between the atoms, as in an electride, count as an atom's unless the density has a maximum there.", "The values leave out spin–orbit coupling.", "The remaining notes are on the crystal's structure and ground state.", "Dy is calculated as trivalent, with its 4f electrons held in the core, so their moment and levels are left out. Its PAW file is pslibrary's, regenerated with an added f projector that was set by agreement with VASP.", "The ground state's values with spin–orbit coupling are our DFT code's without it, plus the changes that VASP finds in r²SCAN, since our DFT code can't add it with our PAW files that hold 4f electrons in the core."], "structure": {"cell": {"a": 4.237, "b": 16.592, "c": 4.028}, "sites": [["Dy", "4c", 0, 0.0956, 0.25], ["Sn", "4c", 0, 0.7442, 0.25], ["Ge", "4c", 0, 0.4496, 0.25]], "relaxed_in": "r²SCAN", "starting_structure": "a calculated one from the Materials Project"}, "values": {"mean_charges_e": {"Dy": 1.5, "Sn": -0.5, "Ge": -1.0}, "mean_basin_volumes_Å3": {"Dy": 17.7, "Sn": 27.7, "Ge": 25.3}}, "ground_state": {"method": "r²SCAN", "program": "our DFT code", "energy_above_hull_meV_per_atom": 0, "magnetic_order_without_4f_moments": "none"}, "run_times": {"this_property": ["Our DFT code, r²SCAN single point with Bader charges (6 atoms, 576 k-points): 21 s on 4 vCPUs (AMD EPYC)."]}}